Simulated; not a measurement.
{"formula": "BiIrBr6", "space_group": "C2", "property": "orbital make-up of the electronic states", "method": {"name": "r²SCAN+rVV10, with Löwdin's projections of the states", "program": "our DFT code", "known_error": "In our tests on 61 crystals, our DFT code and VASP agreed within 0.05 eV on a centre and 1 point on a share nine times in ten, but another choice of orbitals often changes a share by 10 to 60% of itself, and typically moves a centre by 0.1 eV, or by 0.3 for an early metal's d and 0.7 for a metal's p."}, "notes": ["Our DFT code projects the states on free atoms' orbitals, made orthogonal by Löwdin's method, and our own script averages over energy, so counts and shares are approximate.", "A shell's centre is the mean energy of the middle 80% of its filled states, over all its element's atoms, and its marks are the means around their 10% and 90% points. Its count includes its share of the bonds, so a formally empty shell has one too.", "Energies are from the valence-band top, and states are counted down to −12 eV, or −17 for Bi 6s, Bi 6p and Br 4p. A shell may have gaps between its marks, so its centre is a mean and needn't be a level. Weight in a distant band can pull a mark far out, and the centre too.", "The shares of the highest filled and the lowest empty state are means over any states that are degenerate with them. Those within 0.3 eV can differ, since a flatter band nearby can outweigh that state.", "The rest of the states lies in shells that aren't named, such as most elements' outer s, or in no orbital, as between the atoms. Most metals' empty p shells aren't projected on, so their neighbours' counts and shares take in part of that weight.", "These states are calculated without spin–orbit coupling, which would split Bi 6p, Br 4p and Ir 5d.", "The remaining notes are on the crystal's structure and ground state.", "Without spin–orbit coupling, the gap in r²SCAN+rVV10 of a compound of Pb, Bi or Po can be far wider than the real one, as it is in PbTe and Bi₂Te₃.", "With spin–orbit coupling a gap in r²SCAN+rVV10 is usually too narrow, so it needn't be nearer the real one than the gap without."], "structure": {"cell": {"a": 6.816, "b": 11.82, "c": 6.546, "beta": 109.99}, "sites": [["Bi", "2a", 0, 0, 0], ["Ir", "2a", 0, 0.3323, 0], ["Br", "4c", 0.2204, 0.3286, 0.7634], ["Br", "4c", 0.2301, 0.1874, 0.2487], ["Br", "4c", 0.2221, 0.4811, 0.2448]], "relaxed_in": "r²SCAN+rVV10", "starting_structure": "a calculated one from the Open Quantum Materials Database"}, "values": {"filled_shells": {"Bi 6s": {"electrons_per_atom": 2.0, "centre_eV": -10.26, "lower_mark_eV": -13.2, "upper_mark_eV": -3.6}, "Bi 6p": {"electrons_per_atom": 2.0, "centre_eV": null, "lower_mark_eV": null, "upper_mark_eV": -2.1}, "Ir 5d": {"electrons_per_atom": 7.6, "centre_eV": -2.34, "lower_mark_eV": -4.8, "upper_mark_eV": -0.3}, "Br 4p": {"electrons_per_atom": 5.3, "centre_eV": -2.9, "lower_mark_eV": -5.0, "upper_mark_eV": -1.1}}, "shares_within_0.3_eV_of_the_valence_band_top_percent": {"Ir 5d": 48, "Br 4p": 47, "Bi 6s": 4, "the rest": 1}, "shares_within_0.3_eV_of_the_conduction_band_bottom_percent": {"Ir 5d": 44, "Br 4p": 37, "Bi 6p": 12, "the rest": 7}, "shares_of_the_highest_filled_state_percent": {"Br 4p": 51, "Ir 5d": 43, "Bi 6s": 5, "the rest": 1}, "shares_of_the_lowest_empty_state_percent": {"Ir 5d": 47, "Br 4p": 35, "Bi 6p": 11, "the rest": 7}}, "ground_state": {"method": "r²SCAN+rVV10", "program": "our DFT code", "energy_above_hull_meV_per_atom": 34, "magnetic_order": "none"}, "notes_on_the_results": {"notes": ["Part of Bi 6p lies far down, among the s bands, which pull its lower mark down to −13.5 eV, and can pull its centre too, which comes out at −4.89 eV, so neither is given as a value."]}, "run_times": {"this_property": ["Our DFT code, r²SCAN+rVV10 single point with density of states (8 atoms, 100 k-points, 900-point k-mesh for the density of states): 41 s on 16 vCPUs (Intel Xeon)."]}}